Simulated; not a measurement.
{"material": "amorphous Si₇₆Sr₂₄ oxide", "nominal_atomic_percent": {"O": 63.77, "Si": 27.54, "Sr": 8.7}, "how_its_cells_were_made": "The learned potential PET-MAD-S 1.6 cooled 6 melts of about 101 atoms (starting temperature 3600 to 4500 K) at 80 to 99 K/ps, with its pressure corrected to DFT's, to 45% of their starting temperature, and then to 300 K in a few ps. VASP, in r²SCAN+rVV10 without spin, then relaxed each glass's atoms and volume at 0 K. Springs kept the hot anions from pairing. So fast a quench leaves more disorder than a real glass has, and the composition may really crystallise or unmix.", "cell": "Number 3 of 6. One cell's values scatter about the glass's.", "atoms_in_the_cell": {"O": 65, "Si": 28, "Sr": 9}, "structure": {"method": "A learned potential's quench, last relaxed in r²SCAN+rVV10 by our DFT code.", "cubic_cell_side_angstrom": 11.21, "positions_angstrom": {"O": [[6.65, 4.97, 3.93], [7.15, 7.35, 3.0], [0.69, 9.18, 4.18], [4.17, 1.01, 2.48], [8.04, 5.37, 0.94], [0.09, 8.12, 10.2], [7.94, 1.98, 8.51], [2.88, 3.73, 8.75], [8.96, 3.53, 10.41], [8.68, 6.33, 5.07], [2.2, 1.56, 9.8], [9.38, 1.06, 6.49], [3.13, 10.48, 8.79], [10.11, 6.53, 8.43], [10.35, 2.84, 3.6], [3.72, 6.83, 4.97], [4.56, 3.95, 6.75], [8.31, 1.09, 3.58], [2.53, 8.15, 0.1], [1.03, 6.35, 4.89], [2.95, 1.9, 6.22], [10.05, 0.81, 1.67], [3.15, 5.79, 1.17], [8.23, 10.61, 8.17], [1.23, 10.42, 10.63], [8.77, 4.31, 7.83], [0.39, 9.02, 1.49], [6.22, 6.58, 10.55], [8.54, 10.17, 5.0], [10.43, 7.72, 5.7], [3.73, 3.63, 2.25], [10.24, 3.86, 1.33], [2.64, 5.79, 7.11], [4.74, 2.73, 4.47], [1.69, 1.52, 1.49], [10.67, 0.41, 4.28], [4.68, 8.9, 6.46], [10.35, 5.48, 3.53], [2.02, 3.77, 0.03], [6.17, 2.68, 2.28], [6.99, 10.08, 2.83], [2.41, 10.35, 2.52], [5.11, 8.79, 3.79], [10.83, 10.09, 6.39], [7.82, 11.0, 10.75], [10.59, 5.04, 6.23], [5.8, 0.22, 9.07], [4.61, 5.76, 8.75], [1.24, 4.35, 2.51], [6.64, 8.96, 9.47], [4.8, 7.75, 1.6], [0.07, 4.0, 8.57], [6.64, 4.19, 9.36], [7.13, 6.52, 8.11], [4.46, 2.86, 10.77], [10.35, 5.78, 10.92], [6.32, 7.19, 5.43], [1.71, 8.5, 6.65], [6.32, 0.47, 5.1], [3.54, 11.19, 0.24], [6.91, 8.65, 0.89], [2.32, 7.76, 2.67], [10.41, 0.98, 8.91], [2.68, 4.33, 5.0], [8.75, 7.83, 10.43]], "Si": [[1.07, 8.92, 11.2], [9.91, 1.32, 3.15], [4.71, 2.49, 2.86], [7.08, 10.56, 9.4], [8.08, 3.51, 9.03], [3.69, 4.78, 7.85], [1.45, 9.11, 2.8], [4.89, 7.97, 5.18], [10.11, 7.04, 9.97], [2.45, 5.91, 5.44], [7.1, 7.95, 10.66], [6.13, 8.54, 2.47], [2.62, 11.18, 10.09], [3.01, 2.98, 10.19], [9.28, 4.71, 0.33], [10.28, 4.96, 7.81], [9.05, 0.84, 8.12], [7.25, 6.38, 4.33], [10.48, 6.17, 5.05], [9.85, 11.02, 5.53], [10.88, 4.17, 2.79], [2.83, 0.48, 1.7], [6.22, 5.76, 9.1], [0.47, 8.78, 5.77], [3.65, 3.17, 5.59], [3.25, 7.39, 1.41], [7.37, 11.01, 4.13], [2.48, 4.32, 1.5]], "Sr": [[0.89, 2.08, 7.47], [5.91, 1.16, 0.26], [4.62, 0.08, 6.91], [8.21, 8.14, 6.9], [11.12, 1.96, 11.06], [5.88, 5.13, 1.59], [9.06, 9.87, 1.21], [7.24, 2.94, 4.91], [3.29, 8.13, 8.26]]}}, "density": {"method": "The volume that VASP's r²SCAN+rVV10 gave after the learned potential's quench.", "known_error": "It was 4% from the measured density (root mean square) in 45 oxide glasses and dense films.", "g_per_cm3": 3.08}, "thermal_conductivity": {"method": "Calculated by the harmonic theory of Allen and Feldman, in r²SCAN+rVV10 without spin, by our plane-wave PAW DFT code. That relaxed the cell's atoms again at its volume, to 0.003 eV/Å, and found its force constants by perturbation theory, at 500 eV and Γ. They were interpolated to 4×4×4 wavevectors, with the long-ranged forces of the Born charges. A mode's diffusivity sums its couplings to the others by the heat flux, and we gave that sum's delta function a Gaussian's standard deviation of 1.4 meV, which is four spacings of the lower half of the modes. The modes have Bose–Einstein statistics, and the structure is frozen at every temperature. Anharmonicity, the long free paths of sound waves, any electrons' heat and a film's interfaces are left out.", "known_error": "It usually reads low, and it failed its check on films. For about 55 bulk oxide glasses at room temperature, it gave a median 0.8 of the measured value, and 0.65 to 1.1 for eight in ten. About a quarter of those were measured as diffusivities, which we multiplied by our own heat capacities. For 19 oxide and nitride films the median was 0.8 too, but that range was 0.5 to 1.6, and it predicted the changes between one laboratory's films no better than assuming none. In–Zn and In–Ga–Zn oxides read 0.45 to 0.75, and no oxide of Hf or Zr could be checked. Other temperatures are nearly unchecked, and the cold values can be much lower still, as Si₃N₄'s was at 100 K.", "at_300_k_w_per_m_k": 0.796, "along_x_y_and_z_at_300_k_w_per_m_k": [0.74, 0.858, 0.79], "by_temperature_w_per_m_k": {"100 K": 0.401, "150 K": 0.554, "200 K": 0.661, "250 K": 0.738, "300 K": 0.796, "400 K": 0.876, "500 K": 0.927, "600 K": 0.96}}, "dielectric_response": {"method": "Perturbation theory in r²SCAN+rVV10 by our DFT code, on a shifted 2×2×2 mesh, with the ions' part from the harmonic modes at Γ. One soft mode can dominate that part in a cell.", "known_error": "These weren't themselves checked against measurements. In 356 oxide cells both constants were a median 2% above those of a method in VASP, whose static constant erred by about 25% against measured oxides. That one was 1.6 to 1.8 times too high for five of nine films with much La or Zr, and only 0.4 to 0.6 of the four highest measured constants, those of Nb₂O₅, SrTa₂O₆, LaLuO₃ and a bismuth borate.", "electronic_dielectric_constant": 2.51, "static_dielectric_constant": 7.15, "mean_born_charges_e": {"O": -1.72, "Si": 3.2, "Sr": 2.45}}, "run_times": ["r²SCAN+rVV10 relaxation, perturbation theory with a field and Allen–Feldman sums in our DFT code (102 atoms): 490 s on 16 vCPUs (AMD EPYC)."]}